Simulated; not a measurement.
{"material": "amorphous Hf₈₅Lu₉Sr₆ oxide", "nominal_atomic_percent": {"Hf": 29.36, "Lu": 3.11, "O": 65.46, "Sr": 2.07}, "how_its_cells_were_made": "The learned potential PET-MAD-S 1.6 cooled 6 melts of about 100 atoms (starting temperature 4200 to 4500 K) at 92 to 99 K/ps, with its pressure corrected to DFT's, to 45% of their starting temperature, and then to 300 K in a few ps. VASP, in r²SCAN+rVV10 without spin, then relaxed each glass's atoms and volume at 0 K. Springs kept the hot anions from pairing. So fast a quench leaves more disorder than a real glass has, and the composition may really crystallise or unmix.", "cell": "Number 5 of 6. One cell's values scatter about the glass's.", "atoms_in_the_cell": {"Hf": 29, "Lu": 4, "O": 66, "Sr": 2}, "structure": {"method": "A learned potential's quench, last relaxed in r²SCAN+rVV10 by our DFT code.", "cubic_cell_side_angstrom": 10.937, "positions_angstrom": {"Hf": [[9.94, 6.19, 4.28], [6.02, 4.84, 7.58], [9.5, 3.08, 6.82], [7.36, 0.39, 6.93], [4.53, 6.38, 5.16], [7.06, 3.09, 4.32], [7.29, 5.88, 10.44], [0.13, 9.06, 1.97], [3.77, 3.16, 5.99], [7.14, 5.96, 2.79], [7.53, 8.67, 1.24], [4.11, 8.61, 2.55], [0.62, 1.69, 0.69], [2.73, 10.31, 10.44], [1.55, 8.54, 4.79], [0.86, 7.84, 9.51], [9.44, 5.99, 7.58], [10.21, 5.35, 1.16], [5.99, 10.74, 9.72], [1.7, 2.22, 8.4], [4.37, 4.96, 1.9], [2.02, 4.8, 10.45], [3.51, 1.48, 2.45], [6.36, 10.88, 3.82], [1.71, 4.13, 3.43], [4.75, 2.85, 10.09], [8.69, 9.03, 4.97], [1.46, 5.33, 6.69], [8.35, 2.86, 9.82]], "Lu": [[0.05, 10.42, 7.83], [8.58, 0.59, 1.56], [6.63, 8.07, 8.15], [4.4, 7.28, 10.44]], "O": [[8.57, 4.37, 0.31], [1.79, 3.65, 5.48], [10.73, 0.38, 2.08], [2.07, 9.12, 2.97], [2.56, 2.81, 10.19], [9.61, 4.1, 8.67], [3.59, 8.16, 4.96], [1.49, 4.2, 8.37], [7.9, 4.61, 6.88], [10.62, 9.11, 4.1], [8.25, 6.78, 8.89], [4.45, 2.78, 1.32], [0.42, 6.62, 7.82], [8.29, 1.89, 7.96], [9.34, 10.47, 6.29], [3.8, 2.29, 4.23], [10.27, 8.81, 8.81], [10.76, 4.64, 3.09], [4.86, 9.09, 8.95], [1.05, 6.58, 4.99], [0.33, 3.69, 0.44], [8.28, 10.3, 3.41], [2.3, 4.76, 1.61], [10.41, 4.82, 6.05], [3.71, 6.95, 1.57], [9.55, 1.67, 0.01], [0.09, 1.78, 7.2], [8.4, 6.64, 1.18], [6.8, 9.69, 5.58], [10.7, 7.06, 2.42], [6.68, 7.99, 10.55], [2.3, 0.55, 1.07], [4.09, 4.79, 10.69], [5.65, 0.6, 7.82], [1.22, 8.96, 0.29], [4.62, 3.4, 8.07], [2.02, 9.43, 8.71], [6.36, 1.36, 5.32], [1.57, 2.28, 2.71], [8.32, 7.45, 3.64], [4.13, 0.77, 9.94], [2.57, 6.63, 9.57], [8.35, 4.85, 3.96], [5.98, 5.9, 1.02], [9.24, 7.28, 6.0], [1.38, 10.01, 6.07], [9.35, 9.38, 1.05], [2.95, 1.6, 7.04], [3.48, 5.32, 6.58], [6.58, 1.8, 10.24], [4.4, 10.76, 3.19], [7.07, 1.61, 2.86], [7.01, 10.49, 0.57], [0.98, 0.76, 9.69], [5.45, 6.75, 3.47], [8.89, 2.36, 5.08], [5.96, 6.72, 6.51], [6.11, 9.02, 2.65], [5.67, 6.29, 9.01], [7.5, 10.01, 8.51], [6.09, 4.21, 2.93], [4.06, 9.29, 0.62], [6.72, 4.14, 9.45], [3.5, 5.05, 3.86], [5.61, 4.07, 5.6], [0.27, 6.19, 10.66]], "Sr": [[10.92, 0.83, 4.58], [3.78, 10.2, 6.98]]}}, "density": {"method": "The volume that VASP's r²SCAN+rVV10 gave after the learned potential's quench.", "known_error": "It was 4% from the measured density (root mean square) in 45 oxide glasses and dense films.", "g_per_cm3": 9.02}, "thermal_conductivity": {"method": "Calculated by the harmonic theory of Allen and Feldman, in r²SCAN+rVV10 without spin, by our plane-wave PAW DFT code. That relaxed the cell's atoms again at its volume, to 0.003 eV/Å, and found its force constants by perturbation theory, at 500 eV and Γ. They were interpolated to 4×4×4 wavevectors, with the long-ranged forces of the Born charges. A mode's diffusivity sums its couplings to the others by the heat flux, and we gave that sum's delta function a Gaussian's standard deviation of 1.1 meV, which is four spacings of the lower half of the modes. The modes have Bose–Einstein statistics, and the structure is frozen at every temperature. Anharmonicity, the long free paths of sound waves, any electrons' heat and a film's interfaces are left out.", "known_error": "It usually reads low, and it failed its check on films. For about 55 bulk oxide glasses at room temperature, it gave a median 0.8 of the measured value, and 0.65 to 1.1 for eight in ten. About a quarter of those were measured as diffusivities, which we multiplied by our own heat capacities. For 19 oxide and nitride films the median was 0.8 too, but that range was 0.5 to 1.6, and it predicted the changes between one laboratory's films no better than assuming none. In–Zn and In–Ga–Zn oxides read 0.45 to 0.75, and no oxide of Hf or Zr could be checked. Other temperatures are nearly unchecked, and the cold values can be much lower still, as Si₃N₄'s was at 100 K.", "at_300_k_w_per_m_k": 0.779, "along_x_y_and_z_at_300_k_w_per_m_k": [0.767, 0.824, 0.748], "by_temperature_w_per_m_k": {"100 K": 0.397, "150 K": 0.537, "200 K": 0.644, "250 K": 0.723, "300 K": 0.779, "400 K": 0.85, "500 K": 0.889, "600 K": 0.912}}, "dielectric_response": {"method": "Perturbation theory in r²SCAN+rVV10 by our DFT code, on a shifted 2×2×2 mesh, with the ions' part from the harmonic modes at Γ. One soft mode can dominate that part in a cell.", "known_error": "These weren't themselves checked against measurements. In 356 oxide cells both constants were a median 2% above those of a method in VASP, whose static constant erred by about 25% against measured oxides. That one was 1.6 to 1.8 times too high for five of nine films with much La or Zr, and only 0.4 to 0.6 of the four highest measured constants, those of Nb₂O₅, SrTa₂O₆, LaLuO₃ and a bismuth borate.", "electronic_dielectric_constant": 4.19, "static_dielectric_constant": 19.2, "mean_born_charges_e": {"Hf": 4.91, "Lu": 3.73, "O": -2.46, "Sr": 2.66}}, "run_times": ["r²SCAN+rVV10 relaxation, perturbation theory with a field and Allen–Feldman sums in our DFT code (101 atoms): 980 s on 16 vCPUs (AMD EPYC)."]}